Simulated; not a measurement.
{"material": "amorphous Hf₅₀Al₃₉Si₁₁ oxynitride with 13% N", "nominal_atomic_percent": {"Al": 14.47, "Hf": 18.55, "N": 8.18, "O": 54.72, "Si": 4.08}, "how_its_cells_were_made": "The learned potential PET-MAD-S 1.6 cooled 6 melts of about 97 atoms (starting temperature 3900 to 4400 K) at 87 to 97 K/ps, with its pressure corrected to DFT's, to 45% of their starting temperature, and then to 300 K in a few ps. VASP, in r²SCAN+rVV10 without spin, then relaxed each glass's atoms and volume at 0 K. Springs kept the hot anions from pairing. So fast a quench leaves more disorder than a real glass has, and the composition may really crystallise or unmix.", "cell": "Number 2 of 6. One cell's values scatter about the glass's.", "atoms_in_the_cell": {"Al": 14, "Hf": 18, "N": 8, "O": 53, "Si": 4}, "structure": {"method": "A learned potential's quench, last relaxed in r²SCAN+rVV10 by our DFT code.", "cubic_cell_side_angstrom": 10.247, "positions_angstrom": {"Al": [[4.99, 7.19, 8.8], [4.51, 1.21, 8.81], [3.37, 6.13, 6.77], [6.71, 7.3, 3.32], [7.41, 0.5, 9.64], [7.93, 2.29, 4.89], [1.98, 0.85, 5.86], [8.25, 6.36, 6.02], [0.91, 9.08, 9.75], [9.35, 1.09, 1.85], [3.83, 3.28, 6.98], [1.1, 5.6, 1.55], [3.39, 9.26, 7.86], [9.21, 4.01, 10.09]], "Hf": [[9.39, 9.62, 4.6], [1.91, 3.21, 2.95], [4.23, 5.0, 1.86], [2.2, 5.14, 9.34], [0.76, 5.88, 4.26], [6.69, 10.08, 2.61], [1.67, 1.89, 9.79], [6.5, 9.75, 6.3], [0.71, 7.7, 6.79], [1.67, 0.02, 2.6], [6.95, 6.01, 0.47], [4.75, 1.8, 4.33], [3.9, 8.42, 4.8], [0.55, 3.81, 6.79], [7.0, 3.44, 7.58], [9.39, 0.97, 7.62], [3.73, 8.16, 1.1], [6.03, 4.84, 4.67]], "N": [[5.54, 1.46, 2.43], [9.94, 9.48, 2.5], [0.95, 1.7, 1.59], [6.21, 2.75, 5.51], [6.79, 7.21, 9.1], [5.21, 10.03, 4.71], [0.16, 4.3, 2.85], [7.95, 9.65, 8.32]], "O": [[9.2, 7.09, 7.65], [9.89, 8.09, 0.14], [3.39, 1.95, 5.94], [2.4, 5.41, 2.96], [0.27, 0.43, 9.32], [0.89, 0.46, 4.49], [2.29, 6.88, 5.46], [4.18, 8.64, 9.47], [5.11, 2.78, 8.1], [10.06, 7.69, 4.9], [7.91, 7.56, 1.79], [2.84, 0.65, 8.51], [0.34, 5.23, 10.23], [1.77, 8.36, 8.39], [3.91, 5.8, 8.51], [2.96, 8.66, 3.05], [8.11, 0.65, 5.85], [8.81, 2.76, 1.26], [4.94, 6.47, 0.49], [7.49, 8.87, 4.08], [4.38, 3.8, 3.48], [1.53, 5.69, 7.5], [0.22, 6.88, 2.42], [2.48, 3.42, 8.2], [5.09, 10.23, 7.62], [5.35, 3.7, 0.79], [7.26, 7.9, 6.53], [5.82, 1.07, 10.05], [2.49, 6.55, 0.7], [7.71, 4.54, 9.26], [10.13, 9.53, 6.63], [2.89, 1.49, 3.43], [7.97, 0.24, 1.02], [7.01, 5.17, 6.55], [5.52, 8.52, 2.16], [2.45, 3.97, 0.92], [0.85, 1.77, 6.8], [9.8, 5.39, 5.85], [4.27, 7.73, 7.04], [1.52, 3.89, 5.05], [7.87, 1.92, 8.67], [7.66, 6.21, 4.37], [0.05, 3.08, 8.95], [8.46, 5.08, 1.36], [2.65, 9.48, 6.16], [6.04, 5.69, 2.54], [5.18, 6.93, 4.49], [7.82, 3.69, 3.7], [4.24, 4.75, 6.1], [2.14, 9.44, 0.73], [3.66, 1.8, 0.26], [8.47, 1.16, 3.5], [8.84, 2.95, 6.46]], "Si": [[9.5, 8.03, 1.71], [5.12, 2.09, 0.95], [8.82, 3.95, 2.45], [7.88, 7.99, 8.13]]}}, "density": {"method": "The volume that VASP's r²SCAN+rVV10 gave after the learned potential's quench.", "known_error": "It was 4% from the measured density (root mean square) in 45 oxide glasses and dense films.", "g_per_cm3": 7.2}, "thermal_conductivity": {"method": "Calculated by the harmonic theory of Allen and Feldman, in r²SCAN+rVV10 without spin, by our plane-wave PAW DFT code. That relaxed the cell's atoms again at its volume, to 0.003 eV/Å, and found its force constants by perturbation theory, at 500 eV and Γ. They were interpolated to 4×4×4 wavevectors, with the long-ranged forces of the Born charges. A mode's diffusivity sums its couplings to the others by the heat flux, and we gave that sum's delta function a Gaussian's standard deviation of 1.4 meV, which is four spacings of the lower half of the modes. The modes have Bose–Einstein statistics, and the structure is frozen at every temperature. Anharmonicity, the long free paths of sound waves, any electrons' heat and a film's interfaces are left out.", "known_error": "It usually reads low, and it failed its check on films. For about 55 bulk oxide glasses at room temperature, it gave a median 0.8 of the measured value, and 0.65 to 1.1 for eight in ten. About a quarter of those were measured as diffusivities, which we multiplied by our own heat capacities. For 19 oxide and nitride films the median was 0.8 too, but that range was 0.5 to 1.6, and it predicted the changes between one laboratory's films no better than assuming none. In–Zn and In–Ga–Zn oxides read 0.45 to 0.75, and no oxide of Hf or Zr could be checked. Other temperatures are nearly unchecked, and the cold values can be much lower still, as Si₃N₄'s was at 100 K.", "at_300_k_w_per_m_k": 0.884, "along_x_y_and_z_at_300_k_w_per_m_k": [0.854, 0.934, 0.863], "by_temperature_w_per_m_k": {"100 K": 0.374, "150 K": 0.554, "200 K": 0.697, "250 K": 0.805, "300 K": 0.884, "400 K": 0.985, "500 K": 1.04, "600 K": 1.08}}, "dielectric_response": {"method": "Perturbation theory in r²SCAN+rVV10 by our DFT code, on a shifted 2×2×2 mesh, with the ions' part from the harmonic modes at Γ. One soft mode can dominate that part in a cell.", "known_error": "These weren't themselves checked against measurements. In 356 oxide cells both constants were a median 2% above those of a method in VASP, whose static constant erred by about 25% against measured oxides. That one was 1.6 to 1.8 times too high for five of nine films with much La or Zr, and only 0.4 to 0.6 of the four highest measured constants, those of Nb₂O₅, SrTa₂O₆, LaLuO₃ and a bismuth borate.", "electronic_dielectric_constant": 4.13, "static_dielectric_constant": 17.5, "mean_born_charges_e": {"Al": 3.0, "Hf": 4.84, "N": -2.78, "O": -2.29, "Si": 3.55}}, "run_times": ["r²SCAN+rVV10 relaxation, perturbation theory with a field and Allen–Feldman sums in our DFT code (97 atoms): 586 s on 16 vCPUs (Intel Xeon)."]}